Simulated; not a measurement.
{"formula": "Ta2VRu", "space_group": "P4/mmm", "property": "Bader charges", "method": {"name": "r²SCAN, with Bader's analysis of the density", "program": "our DFT code", "known_error": "In our tests on over 100 crystals, our DFT code's and VASP's mean charges of an element differed by 0.01 e in the median, and by about 0.3 e at most, in perchlorates, where our DFT code's match a calculation with all the electrons."}, "notes": ["A Bader charge is not an oxidation state: in a salt it's usually smaller, and in an alloy it also counts how the atoms share the space.", "Our own script averages the atoms' charges, and gives any maximum of the density on a bond between two like atoms of a non-metal or metalloid to those atoms.", "Electrons between the atoms, as in an electride, count as an atom's unless the density has a maximum there.", "The values leave out spin–orbit coupling."], "values": {"mean_charges_e": {"Ta": 0.47, "V": 0.35, "Ru": -1.3}, "mean_basin_volumes_Å3": {"Ta": 15.9, "V": 11.8, "Ru": 18.6}}, "structure": {"cell": {"a": 3.13, "c": 6.359}, "sites": [["Ta", "2g", 0, 0, 0.2461], ["V", "1c", 0.5, 0.5, 0], ["Ru", "1d", 0.5, 0.5, 0.5]], "relaxed_in": "r²SCAN", "starting_structure": "a calculated one from the Open Quantum Materials Database"}, "ground_state": {"method": "r²SCAN", "program": "our DFT code", "energy_above_hull_meV_per_atom": 0, "magnetic_order": "none"}, "notes_on_the_results": {"notes": ["The remaining notes are on the crystal's structure and ground state.", "An estimate puts this formula's other structure higher. It rests on a stored DFT result in our DFT code's r²SCAN+rVV10, shifted by a fit to the scale of our DFT code's r²SCAN. Only the shift depends on a structure that a learned potential relaxed."]}, "run_times": {"this_property": ["Our DFT code, r²SCAN single point with Bader charges (4 atoms, 3,388 k-points): 18 s on 4 vCPUs (AMD EPYC)."]}}